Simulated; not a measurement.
{"material": "amorphous Sc₀.₅Ta₀.₅O₁.₇₁N₀.₁₉ on 4H-SiC", "family": "amorphous insulators on GaN and silicon carbide", "design": {"channel": "4H-SiC", "host": "Sc", "guest": "Ta", "share": 0.5, "nitrogen": 0.1}, "what": "one periodic stack of amorphous Sc₀.₅Ta₀.₅O₁.₇₁N₀.₁₉ and 4H-SiC(0001), with two interfaces", "formula": "Sc17Ta17C120H24N8O68Si120", "method": "Quenched from the melt with the learned potential PET-MAD, and partly relaxed in r²SCAN with the channel's inner planes held. The barriers use this stack's line-up, HSE06 edges for the channel, and dielectric-dependent PBE0 edges for the vibrating glass. The channel is two mirrored halves, whose backs are capped with hydrogen and face each other across a gap.", "check_against_measurements": {"summary": "Barriers for holes were compared with 18 photoemission values from three groups, mostly of simple oxides on GaN. A change of insulator within one group's values was 0.63 eV off, against 1.03 eV for predicting no change, but among the metal oxides alone it was hardly better than predicting no change. Barriers for electrons failed the same check (1.6 eV off, no better than no change), and oxynitrides, the interface's own dipole and the other properties are unchecked.", "properties": {"barrier for holes": {"bar": "missed, with an error in a change of 0.63 eV, where 0.5 was allowed and predicting no change gives 1.03", "least_change_taken_as_resolved": "0.65 eV"}}, "failed": {"barrier for electrons": "an error in a change of 1.63 eV, against a bar of 0.50 and 1.60 for predicting no change"}}, "known_limit": "Against 12 measured cases on GaN and SiC, ten of this method's conduction edges were within about 0.8 eV, as often high as low. MgO's was about 3 eV too low, and that of an oxide of Al and Ti 1.5 eV too high. So a change in the barrier for electrons between insulators was no better than predicting none.", "caveats": ["By our own rule, a cell is partly crystallised if its cations' strongest Bragg peak is over half a perfect crystal's. Glassy ones have 0.15 to 0.4 of it, and some lie between.", "The hybrid's gaps of these glasses can miss those of real films by about 2 eV either way. Silica's is 9.9 eV against a measured 8.9 (Afanas'ev and Stesmans, 2000), and MgO's barriers on GaN are 2.3 eV for holes and 0.1 for electrons, against a measured 1.2 and 2.8 (Supardan and colleagues, 2019)."], "quench_ps": 13.8, "partly_crystallised": false, "strongest_bragg_peak_of_the_cations": 0.4, "barriers_ev": {"electrons": 0.005, "holes": 1.885}, "r2scan_gap_at_one_k_point_ev": 2.429, "largest_force_left_ev_angstrom": 0.151, "structure_from_learned_potential": {"lattice_angstrom": [[9.228, 5.328, 0.0], [-9.228, 5.328, 0.0], [0.0, 0.0, 46.11]], "sites_fractional": [["Si", 0.0028, 0.5045, 0.5945], ["Si", 0.1672, 0.8416, 0.5965], ["Si", 0.9995, 0.0039, 0.5941], ["Si", 0.1687, 0.3389, 0.5951], ["Si", 0.333, 0.6676, 0.5943], ["Si", 0.3362, 0.1692, 0.5955], ["Si", 0.5059, 0.5054, 0.5949], ["Si", 0.6688, 0.8381, 0.5926], ["Si", 0.5001, 0.0008, 0.5936], ["Si", 0.6697, 0.336, 0.5941], ["Si", 0.8361, 0.6698, 0.5918], ["Si", 0.8339, 0.1728, 0.5958], ["C", 0.1678, 0.672, 0.5817], ["C", 0.334, 0.0028, 0.5806], ["C", 0.1691, 0.1713, 0.5817], ["C", 0.3366, 0.5022, 0.5813], ["C", 0.4997, 0.8333, 0.5807], ["C", 0.5031, 0.3374, 0.5814], ["C", 0.6687, 0.6707, 0.5795], ["C", 0.8338, 0.0061, 0.5807], ["C", 0.668, 0.1694, 0.5806], ["C", 0.8359, 0.5016, 0.5805], ["C", 0.0012, 0.838, 0.5803], ["C", 0.0019, 0.3375, 0.5809], ["Si", 0.1668, 0.6679, 0.5403], ["Si", 0.3329, 0.0003, 0.5401], ["Si", 0.1673, 0.1676, 0.5403], ["Si", 0.3337, 0.5, 0.5401], ["Si", 0.4995, 0.833, 0.5396], ["Si", 0.5003, 0.3337, 0.5402], ["Si", 0.6667, 0.6672, 0.5392], ["Si", 0.8335, 0.0014, 0.5398], ["Si", 0.667, 0.1673, 0.5399], ["Si", 0.8338, 0.4997, 0.5395], ["Si", 0.0007, 0.8346, 0.5397], ["Si", 0.0002, 0.3339, 0.5401], ["C", 0.1667, 0.5, 0.5262], ["C", 0.3333, 0.8333, 0.5262], ["C", 0.1667, 1.0, 0.5262], ["C", 0.3333, 0.3333, 0.5262], ["C", 0.5, 0.6667, 0.5262], ["C", 0.5, 0.1667, 0.5262], ["C", 0.6667, 0.5, 0.5262], ["C", 0.8333, 0.8333, 0.5262], ["C", 0.6667, 1.0, 0.5262], ["C", 0.8333, 0.3333, 0.5262], ["C", 0.0, 0.6667, 0.5262], ["C", 0.0, 0.1667, 0.5262], ["Si", 0.1667, 0.5, 0.4851], ["Si", 0.3333, 0.8333, 0.4851], ["Si", 0.1667, 1.0, 0.4851], ["Si", 0.3333, 0.3333, 0.4851], ["Si", 0.5, 0.6667, 0.4851], ["Si", 0.5, 0.1667, 0.4851], ["Si", 0.6667, 0.5, 0.4851], ["Si", 0.8333, 0.8333, 0.4851], ["Si", 0.6667, 1.0, 0.4851], ["Si", 0.8333, 0.3333, 0.4851], ["Si", 0.0, 0.6667, 0.4851], ["Si", 0.0, 0.1667, 0.4851], ["C", 0.1667, 0.6667, 0.4714], ["C", 0.3333, 0.0, 0.4714], ["C", 0.1667, 0.1667, 0.4714], ["C", 0.3333, 0.5, 0.4714], ["C", 0.5, 0.8333, 0.4714], ["C", 0.5, 0.3333, 0.4714], ["C", 0.6667, 0.6667, 0.4714], ["C", 0.8333, 0.0, 0.4714], ["C", 0.6667, 0.1667, 0.4714], ["C", 0.8333, 0.5, 0.4714], ["C", 0.0, 0.8333, 0.4714], ["C", 0.0, 0.3333, 0.4714], ["Si", 0.1667, 0.6667, 0.4305], ["Si", 0.3333, 0.0, 0.4305], ["Si", 0.1667, 0.1667, 0.4305], ["Si", 0.3333, 0.5, 0.4305], ["Si", 0.5, 0.8333, 0.4305], ["Si", 0.5, 0.3333, 0.4305], ["Si", 0.6667, 0.6667, 0.4305], ["Si", 0.8333, 0.0, 0.4305], ["Si", 0.6667, 0.1667, 0.4305], ["Si", 0.8333, 0.5, 0.4305], ["Si", 0.0, 0.8333, 0.4305], ["Si", 0.0, 0.3333, 0.4305], ["C", 1.0, 0.5, 0.417], ["C", 0.1667, 0.8333, 0.417], ["C", 0.0, 0.0, 0.417], ["C", 0.1667, 0.3333, 0.417], ["C", 0.3333, 0.6667, 0.417], ["C", 0.3333, 0.1667, 0.417], ["C", 0.5, 0.5, 0.417], ["C", 0.6667, 0.8333, 0.417], ["C", 0.5, 1.0, 0.417], ["C", 0.6667, 0.3333, 0.417], ["C", 0.8333, 0.6667, 0.417], ["C", 0.8333, 0.1667, 0.417], ["Si", 1.0, 0.5, 0.3759], ["Si", 0.1667, 0.8333, 0.3759], ["Si", 0.0, 0.0, 0.3759], ["Si", 0.1667, 0.3333, 0.3759], ["Si", 0.3333, 0.6667, 0.3759], ["Si", 0.3333, 0.1667, 0.3759], ["Si", 0.5, 0.5, 0.3759], ["Si", 0.6667, 0.8333, 0.3759], ["Si", 0.5, 1.0, 0.3759], ["Si", 0.6667, 0.3333, 0.3759], ["Si", 0.8333, 0.6667, 0.3759], ["Si", 0.8333, 0.1667, 0.3759], ["C", 0.1667, 0.6667, 0.3622], ["C", 0.3333, 0.0, 0.3622], ["C", 0.1667, 0.1667, 0.3622], ["C", 0.3333, 0.5, 0.3622], ["C", 0.5, 0.8333, 0.3622], ["C", 0.5, 0.3333, 0.3622], ["C", 0.6667, 0.6667, 0.3622], ["C", 0.8333, 0.0, 0.3622], ["C", 0.6667, 0.1667, 0.3622], ["C", 0.8333, 0.5, 0.3622], ["C", 0.0, 0.8333, 0.3622], ["C", 0.0, 0.3333, 0.3622], ["H", 0.1667, 0.6667, 0.339], ["H", 0.3333, 0.0, 0.339], ["H", 0.1667, 0.1667, 0.339], ["H", 0.3333, 0.5, 0.339], ["H", 0.5, 0.8333, 0.339], ["H", 0.5, 0.3333, 0.339], ["H", 0.6667, 0.6667, 0.339], ["H", 0.8333, 0.0, 0.339], ["H", 0.6667, 0.1667, 0.339], ["H", 0.8333, 0.5, 0.339], ["H", 0.0, 0.8333, 0.339], ["H", 0.0, 0.3333, 0.339], ["Si", 0.0016, 0.5001, 0.0027], ["Si", 0.1692, 0.8338, 0.9993], ["Si", 0.9989, 0.9971, 0.9988], ["Si", 0.165, 0.3295, 0.0004], ["Si", 0.3275, 0.66, 0.0003], ["Si", 0.3342, 0.168, 0.9988], ["Si", 0.4996, 0.5027, 0.9995], ["Si", 0.6661, 0.8358, 0.9988], ["Si", 0.5024, 0.0038, 0.0006], ["Si", 0.667, 0.331, 0.9999], ["Si", 0.8325, 0.6645, 0.998], ["Si", 0.8359, 0.1661, 0.0016], ["C", 0.1676, 0.668, 0.0143], ["C", 0.3341, 0.0021, 0.0134], ["C", 0.1664, 0.164, 0.0131], ["C", 0.3317, 0.4978, 0.0139], ["C", 0.4956, 0.8308, 0.0126], ["C", 0.5006, 0.3343, 0.0125], ["C", 0.6674, 0.6681, 0.0125], ["C", 0.8339, 0.9983, 0.0139], ["C", 0.6685, 0.167, 0.0142], ["C", 0.8325, 0.4987, 0.0135], ["C", 0.0002, 0.831, 0.0124], ["C", 0.0013, 0.3329, 0.0147], ["Si", 0.1673, 0.6675, 0.055], ["Si", 0.3331, 0.0005, 0.0544], ["Si", 0.1666, 0.1659, 0.0543], ["Si", 0.3332, 0.4998, 0.0547], ["Si", 0.499, 0.8326, 0.0542], ["Si", 0.4999, 0.3335, 0.0541], ["Si", 0.6672, 0.6672, 0.0539], ["Si", 0.8336, 0.9993, 0.0546], ["Si", 0.6669, 0.1668, 0.0549], ["Si", 0.8327, 0.5, 0.0546], ["Si", 0.9998, 0.8328, 0.0539], ["Si", 0.0003, 0.333, 0.0552], ["C", 0.1667, 0.5, 0.0681], ["C", 0.3333, 0.8333, 0.0681], ["C", 0.1667, 1.0, 0.0681], ["C", 0.3333, 0.3333, 0.0681], ["C", 0.5, 0.6667, 0.0681], ["C", 0.5, 0.1667, 0.0681], ["C", 0.6667, 0.5, 0.0681], ["C", 0.8333, 0.8333, 0.0681], ["C", 0.6667, 1.0, 0.0681], ["C", 0.8333, 0.3333, 0.0681], ["C", 0.0, 0.6667, 0.0681], ["C", 0.0, 0.1667, 0.0681], ["Si", 0.1667, 0.5, 0.1092], ["Si", 0.3333, 0.8333, 0.1092], ["Si", 0.1667, 1.0, 0.1092], ["Si", 0.3333, 0.3333, 0.1092], ["Si", 0.5, 0.6667, 0.1092], ["Si", 0.5, 0.1667, 0.1092], ["Si", 0.6667, 0.5, 0.1092], ["Si", 0.8333, 0.8333, 0.1092], ["Si", 0.6667, 1.0, 0.1092], ["Si", 0.8333, 0.3333, 0.1092], ["Si", 0.0, 0.6667, 0.1092], ["Si", 0.0, 0.1667, 0.1092], ["C", 0.1667, 0.6667, 0.1229], ["C", 0.3333, 0.0, 0.1229], ["C", 0.1667, 0.1667, 0.1229], ["C", 0.3333, 0.5, 0.1229], ["C", 0.5, 0.8333, 0.1229], ["C", 0.5, 0.3333, 0.1229], ["C", 0.6667, 0.6667, 0.1229], ["C", 0.8333, 0.0, 0.1229], ["C", 0.6667, 0.1667, 0.1229], ["C", 0.8333, 0.5, 0.1229], ["C", 0.0, 0.8333, 0.1229], ["C", 0.0, 0.3333, 0.1229], ["Si", 0.1667, 0.6667, 0.1638], ["Si", 0.3333, 0.0, 0.1638], ["Si", 0.1667, 0.1667, 0.1638], ["Si", 0.3333, 0.5, 0.1638], ["Si", 0.5, 0.8333, 0.1638], ["Si", 0.5, 0.3333, 0.1638], ["Si", 0.6667, 0.6667, 0.1638], ["Si", 0.8333, 0.0, 0.1638], ["Si", 0.6667, 0.1667, 0.1638], ["Si", 0.8333, 0.5, 0.1638], ["Si", 0.0, 0.8333, 0.1638], ["Si", 0.0, 0.3333, 0.1638], ["C", 1.0, 0.5, 0.1774], ["C", 0.1667, 0.8333, 0.1774], ["C", 0.0, 0.0, 0.1774], ["C", 0.1667, 0.3333, 0.1774], ["C", 0.3333, 0.6667, 0.1774], ["C", 0.3333, 0.1667, 0.1774], ["C", 0.5, 0.5, 0.1774], ["C", 0.6667, 0.8333, 0.1774], ["C", 0.5, 1.0, 0.1774], ["C", 0.6667, 0.3333, 0.1774], ["C", 0.8333, 0.6667, 0.1774], ["C", 0.8333, 0.1667, 0.1774], ["Si", 1.0, 0.5, 0.2184], ["Si", 0.1667, 0.8333, 0.2184], ["Si", 0.0, 0.0, 0.2184], ["Si", 0.1667, 0.3333, 0.2184], ["Si", 0.3333, 0.6667, 0.2184], ["Si", 0.3333, 0.1667, 0.2184], ["Si", 0.5, 0.5, 0.2184], ["Si", 0.6667, 0.8333, 0.2184], ["Si", 0.5, 1.0, 0.2184], ["Si", 0.6667, 0.3333, 0.2184], ["Si", 0.8333, 0.6667, 0.2184], ["Si", 0.8333, 0.1667, 0.2184], ["C", 0.1667, 0.6667, 0.2321], ["C", 0.3333, 0.0, 0.2321], ["C", 0.1667, 0.1667, 0.2321], ["C", 0.3333, 0.5, 0.2321], ["C", 0.5, 0.8333, 0.2321], ["C", 0.5, 0.3333, 0.2321], ["C", 0.6667, 0.6667, 0.2321], ["C", 0.8333, 0.0, 0.2321], ["C", 0.6667, 0.1667, 0.2321], ["C", 0.8333, 0.5, 0.2321], ["C", 0.0, 0.8333, 0.2321], ["C", 0.0, 0.3333, 0.2321], ["H", 0.1667, 0.6667, 0.2553], ["H", 0.3333, 0.0, 0.2553], ["H", 0.1667, 0.1667, 0.2553], ["H", 0.3333, 0.5, 0.2553], ["H", 0.5, 0.8333, 0.2553], ["H", 0.5, 0.3333, 0.2553], ["H", 0.6667, 0.6667, 0.2553], ["H", 0.8333, 0.0, 0.2553], ["H", 0.6667, 0.1667, 0.2553], ["H", 0.8333, 0.5, 0.2553], ["H", 0.0, 0.8333, 0.2553], ["H", 0.0, 0.3333, 0.2553], ["Ta", 0.7095, 0.2323, 0.8167], ["Sc", 0.0848, 0.4072, 0.8257], ["O", 0.1462, 0.6803, 0.7396], ["O", 0.7017, 0.1069, 0.8517], ["N", 0.6626, 0.8511, 0.9622], ["O", 0.504, 0.9978, 0.6284], ["O", 0.6332, 0.0806, 0.7508], ["O", 0.3157, 0.648, 0.6298], ["O", 0.0002, 0.9946, 0.9633], ["O", 0.8516, 0.5782, 0.7503], ["N", 0.079, 0.6174, 0.8502], ["Sc", 0.5708, 0.9218, 0.8807], ["O", 0.4689, 0.4049, 0.8467], ["Ta", 0.4435, 0.6079, 0.7117], ["N", 0.6879, 0.0804, 0.913], ["N", 0.3558, 0.9711, 0.7438], ["Sc", 0.1603, 0.9896, 0.9378], ["O", 0.1969, 0.6821, 0.6796], ["O", 0.7, 0.3537, 0.787], ["O", 0.6696, 0.2221, 0.6818], ["N", 0.1656, 0.3334, 0.9631], ["O", 0.4208, 0.7669, 0.7167], ["Ta", 0.3443, 0.2764, 0.8204], ["O", 0.5076, 0.5489, 0.7438], ["O", 0.0883, 0.8398, 0.7036], ["O", 0.5338, 0.8042, 0.7747], ["O", 0.4365, 0.3186, 0.7836], ["Sc", 0.543, 0.1431, 0.7198], ["O", 0.6687, 0.6139, 0.7909], ["O", 0.0606, 0.8769, 0.9012], ["Sc", 0.4875, 0.1331, 0.6522], ["O", 0.2972, 0.5859, 0.8285], ["O", 0.8367, 0.5269, 0.6827], ["O", 0.5274, 0.4834, 0.9106], ["O", 0.4874, 0.508, 0.9643], ["O", 0.1635, 0.3518, 0.6311], ["O", 0.8576, 0.8027, 0.6753], ["O", 0.9754, 0.4022, 0.917], ["O", 0.0122, 0.5028, 0.9671], ["Ta", 0.6964, 0.6955, 0.6496], ["Sc", 0.3184, 0.0448, 0.8781], ["O", 0.8275, 0.6633, 0.6273], ["N", 0.0023, 0.0267, 0.8562], ["Ta", 0.2647, 0.8377, 0.7114], ["O", 0.1575, 0.8569, 0.6309], ["Sc", 0.8789, 0.7051, 0.7113], ["O", 0.2977, 0.1013, 0.8363], ["O", 0.6737, 0.8322, 0.629], ["O", 0.5242, 0.0682, 0.8055], ["O", 0.0275, 0.484, 0.79], ["Sc", 0.0105, 0.1811, 0.6557], ["Ta", 0.7981, 0.0182, 0.9377], ["O", 0.2502, 0.7897, 0.7942], ["Ta", 0.8573, 0.0519, 0.8376], ["Sc", 0.8439, 0.4865, 0.9427], ["O", 0.7297, 0.3804, 0.9088], ["Sc", 0.0796, 0.9377, 0.6625], ["O", 0.1871, 0.8404, 0.9636], ["O", 0.7626, 0.8288, 0.9135], ["O", 0.285, 0.486, 0.6883], ["O", 0.8715, 0.2138, 0.8084], ["Ta", 0.615, 0.4422, 0.7641], ["O", 0.8445, 0.164, 0.9663], ["O", 0.0023, 0.5033, 0.6309], ["Sc", 0.1113, 0.2149, 0.8849], ["O", 0.9802, 0.2685, 0.8604], ["Ta", 0.8971, 0.5948, 0.8391], ["O", 0.9936, 0.0112, 0.6293], ["O", 0.841, 0.1871, 0.6311], ["O", 0.1754, 0.2862, 0.8199], ["N", 0.7665, 0.3862, 0.8456], ["O", 0.3341, 0.1722, 0.9625], ["O", 0.1003, 0.1099, 0.6802], ["O", 0.4654, 0.7651, 0.9117], ["Sc", 0.3517, 0.3423, 0.9346], ["O", 0.3501, 0.1714, 0.6305], ["O", 0.5326, 0.5286, 0.6303], ["O", 0.3028, 0.6427, 0.9631], ["O", 0.2541, 0.1673, 0.9058], ["O", 0.5134, 0.1994, 0.8844], ["Ta", 0.7042, 0.7889, 0.7758], ["O", 0.6717, 0.3242, 0.964], ["Ta", 0.8944, 0.858, 0.8826], ["Ta", 0.473, 0.9485, 0.7718], ["O", 0.8204, 0.9392, 0.8019], ["O", 0.3863, 0.0108, 0.6878], ["O", 0.2375, 0.4203, 0.9089], ["O", 0.5085, 0.0181, 0.9651], ["O", 0.7208, 0.8861, 0.8597], ["Ta", 0.0283, 0.6347, 0.7721], ["O", 0.6785, 0.3334, 0.6303], ["O", 0.9931, 0.3631, 0.6753], ["O", 0.7936, 0.803, 0.7411], ["O", 0.8289, 0.6452, 0.9628], ["N", 0.8167, 0.6662, 0.8665], ["Ta", 0.1468, 0.4635, 0.9397], ["O", 0.9632, 0.0929, 0.9119], ["O", 0.5894, 0.6412, 0.6861], ["O", 0.9535, 0.7015, 0.8035], ["Sc", 0.5755, 0.675, 0.9319], ["Ta", 0.2632, 0.7357, 0.8331], ["Sc", 0.8167, 0.2765, 0.8855], ["O", 0.354, 0.9807, 0.9179], ["Sc", 0.5605, 0.1697, 0.9287], ["O", 0.383, 0.8862, 0.8594], ["Ta", 0.826, 0.3762, 0.6619], ["Sc", 0.3804, 0.8431, 0.9417], ["O", 0.5767, 0.3382, 0.7301], ["Ta", 0.1784, 0.5299, 0.6585], ["Sc", 0.6096, 0.4223, 0.8789]]}, "structure_after_r2scan": {"lattice_angstrom": [[9.228, 5.328, 0.0], [-9.228, 5.328, 0.0], [0.0, 0.0, 46.11]], "sites_fractional": [["Si", 0.0003, 0.5012, 0.5939], ["Si", 0.166, 0.8383, 0.5961], ["Si", 0.9972, 0.0005, 0.5936], ["Si", 0.1663, 0.3348, 0.5944], ["Si", 0.3306, 0.6649, 0.5941], ["Si", 0.3346, 0.1659, 0.5956], ["Si", 0.5037, 0.5025, 0.5947], ["Si", 0.6674, 0.8357, 0.5927], ["Si", 0.4989, 0.9985, 0.5934], ["Si", 0.6661, 0.3319, 0.594], ["Si", 0.8339, 0.6679, 0.5922], ["Si", 0.8317, 0.1699, 0.5953], ["C", 0.166, 0.6693, 0.5815], ["C", 0.3328, 0.0003, 0.5806], ["C", 0.1675, 0.1679, 0.5816], ["C", 0.3349, 0.5, 0.5813], ["C", 0.4982, 0.8308, 0.5809], ["C", 0.5006, 0.3347, 0.5815], ["C", 0.6669, 0.6684, 0.5796], ["C", 0.832, 0.0034, 0.5806], ["C", 0.6661, 0.1668, 0.5804], ["C", 0.8332, 0.4994, 0.5808], ["C", 0.9997, 0.835, 0.5803], ["C", 0.0001, 0.3348, 0.5806], ["Si", 0.1665, 0.6675, 0.5402], ["Si", 0.3328, 0.9999, 0.54], ["Si", 0.1671, 0.1669, 0.5402], ["Si", 0.3337, 0.4997, 0.54], ["Si", 0.4993, 0.8325, 0.5397], ["Si", 0.4999, 0.3332, 0.5402], ["Si", 0.6664, 0.6669, 0.5392], ["Si", 0.833, 0.0009, 0.5397], ["Si", 0.6667, 0.1668, 0.5397], ["Si", 0.8333, 0.4994, 0.5396], ["Si", 0.0004, 0.8339, 0.5397], ["Si", 0.9998, 0.3333, 0.5398], ["C", 0.1667, 0.5, 0.5262], ["C", 0.3333, 0.8333, 0.5262], ["C", 0.1667, 1.0, 0.5262], ["C", 0.3333, 0.3333, 0.5262], ["C", 0.5, 0.6667, 0.5262], ["C", 0.5, 0.1667, 0.5262], ["C", 0.6667, 0.5, 0.5262], ["C", 0.8333, 0.8333, 0.5262], ["C", 0.6667, 1.0, 0.5262], ["C", 0.8333, 0.3333, 0.5262], ["C", 0.0, 0.6667, 0.5262], ["C", 0.0, 0.1667, 0.5262], ["Si", 0.1667, 0.5, 0.4851], ["Si", 0.3333, 0.8333, 0.4851], ["Si", 0.1667, 1.0, 0.4851], ["Si", 0.3333, 0.3333, 0.4851], ["Si", 0.5, 0.6667, 0.4851], ["Si", 0.5, 0.1667, 0.4851], ["Si", 0.6667, 0.5, 0.4851], ["Si", 0.8333, 0.8333, 0.4851], ["Si", 0.6667, 1.0, 0.4851], ["Si", 0.8333, 0.3333, 0.4851], ["Si", 0.0, 0.6667, 0.4851], ["Si", 0.0, 0.1667, 0.4851], ["C", 0.1667, 0.6667, 0.4714], ["C", 0.3333, 0.0, 0.4714], ["C", 0.1667, 0.1667, 0.4714], ["C", 0.3333, 0.5, 0.4714], ["C", 0.5, 0.8333, 0.4714], ["C", 0.5, 0.3333, 0.4714], ["C", 0.6667, 0.6667, 0.4714], ["C", 0.8333, 0.0, 0.4714], ["C", 0.6667, 0.1667, 0.4714], ["C", 0.8333, 0.5, 0.4714], ["C", 0.0, 0.8333, 0.4714], ["C", 0.0, 0.3333, 0.4714], ["Si", 0.1667, 0.6667, 0.4305], ["Si", 0.3333, 0.0, 0.4305], ["Si", 0.1667, 0.1667, 0.4305], ["Si", 0.3333, 0.5, 0.4305], ["Si", 0.5, 0.8333, 0.4305], ["Si", 0.5, 0.3333, 0.4305], ["Si", 0.6667, 0.6667, 0.4305], ["Si", 0.8333, 0.0, 0.4305], ["Si", 0.6667, 0.1667, 0.4305], ["Si", 0.8333, 0.5, 0.4305], ["Si", 0.0, 0.8333, 0.4305], ["Si", 0.0, 0.3333, 0.4305], ["C", 1.0, 0.5, 0.417], ["C", 0.1667, 0.8333, 0.417], ["C", 0.0, 0.0, 0.417], ["C", 0.1667, 0.3333, 0.417], ["C", 0.3333, 0.6667, 0.417], ["C", 0.3333, 0.1667, 0.417], ["C", 0.5, 0.5, 0.417], ["C", 0.6667, 0.8333, 0.417], ["C", 0.5, 1.0, 0.417], ["C", 0.6667, 0.3333, 0.417], ["C", 0.8333, 0.6667, 0.417], ["C", 0.8333, 0.1667, 0.417], ["Si", 1.0, 0.5, 0.3759], ["Si", 0.1667, 0.8333, 0.3759], ["Si", 0.0, 0.0, 0.3759], ["Si", 0.1667, 0.3333, 0.3759], ["Si", 0.3333, 0.6667, 0.3759], ["Si", 0.3333, 0.1667, 0.3759], ["Si", 0.5, 0.5, 0.3759], ["Si", 0.6667, 0.8333, 0.3759], ["Si", 0.5, 1.0, 0.3759], ["Si", 0.6667, 0.3333, 0.3759], ["Si", 0.8333, 0.6667, 0.3759], ["Si", 0.8333, 0.1667, 0.3759], ["C", 0.1667, 0.6667, 0.3622], ["C", 0.3333, 0.0, 0.3622], ["C", 0.1667, 0.1667, 0.3622], ["C", 0.3333, 0.5, 0.3622], ["C", 0.5, 0.8333, 0.3622], ["C", 0.5, 0.3333, 0.3622], ["C", 0.6667, 0.6667, 0.3622], ["C", 0.8333, 0.0, 0.3622], ["C", 0.6667, 0.1667, 0.3622], ["C", 0.8333, 0.5, 0.3622], ["C", 0.0, 0.8333, 0.3622], ["C", 0.0, 0.3333, 0.3622], ["H", 0.1667, 0.6667, 0.339], ["H", 0.3333, 0.0, 0.339], ["H", 0.1667, 0.1667, 0.339], ["H", 0.3333, 0.5, 0.339], ["H", 0.5, 0.8333, 0.339], ["H", 0.5, 0.3333, 0.339], ["H", 0.6667, 0.6667, 0.339], ["H", 0.8333, 0.0, 0.339], ["H", 0.6667, 0.1667, 0.339], ["H", 0.8333, 0.5, 0.339], ["H", 0.0, 0.8333, 0.339], ["H", 0.0, 0.3333, 0.339], ["Si", 0.0012, 0.4987, 0.0024], ["Si", 0.1687, 0.8325, 0.9998], ["Si", 0.9984, 0.9968, 0.9992], ["Si", 0.1648, 0.3289, 0.0008], ["Si", 0.3273, 0.6592, 0.0007], ["Si", 0.3334, 0.1667, 0.9993], ["Si", 0.4991, 0.5017, 0.9998], ["Si", 0.6672, 0.8347, 0.9989], ["Si", 0.5022, 0.003, 0.0007], ["Si", 0.667, 0.3304, 0.9997], ["Si", 0.832, 0.663, 0.998], ["Si", 0.8351, 0.1658, 0.0021], ["C", 0.1667, 0.6664, 0.0143], ["C", 0.3341, 0.001, 0.0135], ["C", 0.166, 0.1633, 0.0134], ["C", 0.3318, 0.4973, 0.0141], ["C", 0.4964, 0.8304, 0.0125], ["C", 0.5007, 0.3337, 0.0125], ["C", 0.6675, 0.667, 0.0126], ["C", 0.8338, 0.9984, 0.0141], ["C", 0.6679, 0.1665, 0.0143], ["C", 0.8325, 0.4978, 0.0134], ["C", 0.9995, 0.8302, 0.0124], ["C", 0.0007, 0.3322, 0.0148], ["Si", 0.1669, 0.6671, 0.055], ["Si", 0.3331, 0.0004, 0.0544], ["Si", 0.1664, 0.1657, 0.0544], ["Si", 0.3331, 0.4996, 0.0548], ["Si", 0.499, 0.8324, 0.0542], ["Si", 0.5001, 0.3333, 0.0541], ["Si", 0.6672, 0.6669, 0.0539], ["Si", 0.8335, 0.9992, 0.0546], ["Si", 0.6667, 0.1668, 0.0549], ["Si", 0.8327, 0.4997, 0.0545], ["Si", 0.9996, 0.8326, 0.0539], ["Si", 0.0002, 0.3329, 0.0552], ["C", 0.1667, 0.5, 0.0681], ["C", 0.3333, 0.8333, 0.0681], ["C", 0.1667, 1.0, 0.0681], ["C", 0.3333, 0.3333, 0.0681], ["C", 0.5, 0.6667, 0.0681], ["C", 0.5, 0.1667, 0.0681], ["C", 0.6667, 0.5, 0.0681], ["C", 0.8333, 0.8333, 0.0681], ["C", 0.6667, 1.0, 0.0681], ["C", 0.8333, 0.3333, 0.0681], ["C", 0.0, 0.6667, 0.0681], ["C", 0.0, 0.1667, 0.0681], ["Si", 0.1667, 0.5, 0.1092], ["Si", 0.3333, 0.8333, 0.1092], ["Si", 0.1667, 1.0, 0.1092], ["Si", 0.3333, 0.3333, 0.1092], ["Si", 0.5, 0.6667, 0.1092], ["Si", 0.5, 0.1667, 0.1092], ["Si", 0.6667, 0.5, 0.1092], ["Si", 0.8333, 0.8333, 0.1092], ["Si", 0.6667, 1.0, 0.1092], ["Si", 0.8333, 0.3333, 0.1092], ["Si", 0.0, 0.6667, 0.1092], ["Si", 0.0, 0.1667, 0.1092], ["C", 0.1667, 0.6667, 0.1229], ["C", 0.3333, 0.0, 0.1229], ["C", 0.1667, 0.1667, 0.1229], ["C", 0.3333, 0.5, 0.1229], ["C", 0.5, 0.8333, 0.1229], ["C", 0.5, 0.3333, 0.1229], ["C", 0.6667, 0.6667, 0.1229], ["C", 0.8333, 0.0, 0.1229], ["C", 0.6667, 0.1667, 0.1229], ["C", 0.8333, 0.5, 0.1229], ["C", 0.0, 0.8333, 0.1229], ["C", 0.0, 0.3333, 0.1229], ["Si", 0.1667, 0.6667, 0.1638], ["Si", 0.3333, 0.0, 0.1638], ["Si", 0.1667, 0.1667, 0.1638], ["Si", 0.3333, 0.5, 0.1638], ["Si", 0.5, 0.8333, 0.1638], ["Si", 0.5, 0.3333, 0.1638], ["Si", 0.6667, 0.6667, 0.1638], ["Si", 0.8333, 0.0, 0.1638], ["Si", 0.6667, 0.1667, 0.1638], ["Si", 0.8333, 0.5, 0.1638], ["Si", 0.0, 0.8333, 0.1638], ["Si", 0.0, 0.3333, 0.1638], ["C", 1.0, 0.5, 0.1774], ["C", 0.1667, 0.8333, 0.1774], ["C", 0.0, 0.0, 0.1774], ["C", 0.1667, 0.3333, 0.1774], ["C", 0.3333, 0.6667, 0.1774], ["C", 0.3333, 0.1667, 0.1774], ["C", 0.5, 0.5, 0.1774], ["C", 0.6667, 0.8333, 0.1774], ["C", 0.5, 1.0, 0.1774], ["C", 0.6667, 0.3333, 0.1774], ["C", 0.8333, 0.6667, 0.1774], ["C", 0.8333, 0.1667, 0.1774], ["Si", 1.0, 0.5, 0.2184], ["Si", 0.1667, 0.8333, 0.2184], ["Si", 0.0, 0.0, 0.2184], ["Si", 0.1667, 0.3333, 0.2184], ["Si", 0.3333, 0.6667, 0.2184], ["Si", 0.3333, 0.1667, 0.2184], ["Si", 0.5, 0.5, 0.2184], ["Si", 0.6667, 0.8333, 0.2184], ["Si", 0.5, 1.0, 0.2184], ["Si", 0.6667, 0.3333, 0.2184], ["Si", 0.8333, 0.6667, 0.2184], ["Si", 0.8333, 0.1667, 0.2184], ["C", 0.1667, 0.6667, 0.2321], ["C", 0.3333, 0.0, 0.2321], ["C", 0.1667, 0.1667, 0.2321], ["C", 0.3333, 0.5, 0.2321], ["C", 0.5, 0.8333, 0.2321], ["C", 0.5, 0.3333, 0.2321], ["C", 0.6667, 0.6667, 0.2321], ["C", 0.8333, 0.0, 0.2321], ["C", 0.6667, 0.1667, 0.2321], ["C", 0.8333, 0.5, 0.2321], ["C", 0.0, 0.8333, 0.2321], ["C", 0.0, 0.3333, 0.2321], ["H", 0.1667, 0.6667, 0.2553], ["H", 0.3333, 0.0, 0.2553], ["H", 0.1667, 0.1667, 0.2553], ["H", 0.3333, 0.5, 0.2553], ["H", 0.5, 0.8333, 0.2553], ["H", 0.5, 0.3333, 0.2553], ["H", 0.6667, 0.6667, 0.2553], ["H", 0.8333, 0.0, 0.2553], ["H", 0.6667, 0.1667, 0.2553], ["H", 0.8333, 0.5, 0.2553], ["H", 0.0, 0.8333, 0.2553], ["H", 0.0, 0.3333, 0.2553], ["Ta", 0.7309, 0.2349, 0.8151], ["Sc", 0.0977, 0.3825, 0.8215], ["O", 0.0673, 0.663, 0.7398], ["O", 0.7211, 0.1072, 0.8512], ["N", 0.6704, 0.8486, 0.9621], ["O", 0.5033, 0.9943, 0.6283], ["O", 0.6469, 0.0715, 0.7518], ["O", 0.3101, 0.6436, 0.6298], ["O", 0.9981, 0.9943, 0.9635], ["O", 0.7821, 0.5199, 0.7415], ["N", 0.0837, 0.688, 0.8508], ["Sc", 0.5887, 0.9115, 0.8826], ["O", 0.4471, 0.3657, 0.8483], ["Ta", 0.4138, 0.5676, 0.71], ["N", 0.6912, 0.0795, 0.9133], ["N", 0.361, 0.9312, 0.7456], ["Sc", 0.1582, 0.9849, 0.9384], ["O", 0.1815, 0.6544, 0.6818], ["O", 0.7462, 0.3678, 0.7838], ["O", 0.6616, 0.1982, 0.681], ["N", 0.167, 0.333, 0.9635], ["O", 0.3641, 0.6994, 0.7222], ["Ta", 0.3397, 0.2372, 0.8202], ["O", 0.4685, 0.4812, 0.7396], ["O", 0.0962, 0.8405, 0.7006], ["O", 0.5661, 0.8006, 0.7716], ["O", 0.4559, 0.2795, 0.7869], ["Sc", 0.5448, 0.0997, 0.7193], ["O", 0.6462, 0.5845, 0.7863], ["O", 0.0299, 0.8525, 0.9058], ["Sc", 0.4715, 0.1127, 0.6534], ["O", 0.265, 0.5581, 0.8398], ["O", 0.8352, 0.5064, 0.6812], ["O", 0.5332, 0.48, 0.9111], ["O", 0.4867, 0.5067, 0.9645], ["O", 0.1592, 0.3433, 0.6304], ["O", 0.8462, 0.7797, 0.677], ["O", 0.9849, 0.4093, 0.9154], ["O", 0.0107, 0.4983, 0.9667], ["Ta", 0.6864, 0.6897, 0.6501], ["Sc", 0.3261, 0.0386, 0.8789], ["O", 0.8249, 0.6668, 0.6278], ["N", 0.0046, 0.0174, 0.8588], ["Ta", 0.2494, 0.8105, 0.7127], ["O", 0.1581, 0.8506, 0.6308], ["Sc", 0.8912, 0.6863, 0.7106], ["O", 0.284, 0.0607, 0.8363], ["O", 0.6732, 0.8305, 0.6293], ["O", 0.5471, 0.0802, 0.8052], ["O", 0.0407, 0.4838, 0.7909], ["Sc", 0.0091, 0.1718, 0.6554], ["Ta", 0.8034, 0.0217, 0.9385], ["O", 0.3266, 0.7999, 0.8011], ["Ta", 0.8663, 0.043, 0.8367], ["Sc", 0.846, 0.4873, 0.9419], ["O", 0.7356, 0.3777, 0.9077], ["Sc", 0.0628, 0.9191, 0.6609], ["O", 0.1861, 0.8377, 0.9641], ["O", 0.7493, 0.8391, 0.9099], ["O", 0.2691, 0.4538, 0.6842], ["O", 0.8821, 0.2001, 0.8063], ["Ta", 0.5843, 0.4082, 0.7581], ["O", 0.8423, 0.1657, 0.9666], ["O", 0.9988, 0.4956, 0.6305], ["Sc", 0.1176, 0.2156, 0.8862], ["O", 0.9974, 0.2659, 0.858], ["Ta", 0.8948, 0.5975, 0.8372], ["O", 0.9873, 0.0037, 0.6288], ["O", 0.8372, 0.1837, 0.6308], ["O", 0.1798, 0.2585, 0.813], ["N", 0.7905, 0.388, 0.8453], ["O", 0.3316, 0.1692, 0.9631], ["O", 0.0912, 0.0928, 0.6798], ["O", 0.4637, 0.7591, 0.9133], ["Sc", 0.3535, 0.3388, 0.9353], ["O", 0.3469, 0.1642, 0.6308], ["O", 0.5291, 0.5239, 0.6304], ["O", 0.3027, 0.6411, 0.9637], ["O", 0.2514, 0.1572, 0.9062], ["O", 0.5167, 0.1957, 0.8853], ["Ta", 0.7285, 0.7774, 0.7759], ["O", 0.674, 0.325, 0.9637], ["Ta", 0.885, 0.8427, 0.8819], ["Ta", 0.4888, 0.9331, 0.7743], ["O", 0.8459, 0.9265, 0.8027], ["O", 0.3844, 0.9679, 0.6886], ["O", 0.2452, 0.4188, 0.9101], ["O", 0.5091, 0.0152, 0.9651], ["O", 0.7212, 0.8736, 0.8559], ["Ta", 0.9403, 0.5518, 0.7695], ["O", 0.6714, 0.3248, 0.6302], ["O", 0.9858, 0.3459, 0.6746], ["O", 0.8167, 0.7875, 0.7416], ["O", 0.8272, 0.6426, 0.9627], ["N", 0.7959, 0.6517, 0.8639], ["Ta", 0.1505, 0.4634, 0.94], ["O", 0.97, 0.1116, 0.914], ["O", 0.57, 0.6558, 0.6856], ["O", 0.9283, 0.6745, 0.7969], ["Sc", 0.5782, 0.6729, 0.9327], ["Ta", 0.2716, 0.7337, 0.8386], ["Sc", 0.8292, 0.2772, 0.8846], ["O", 0.3483, 0.9768, 0.9189], ["Sc", 0.5663, 0.1685, 0.9287], ["O", 0.4007, 0.8815, 0.8639], ["Ta", 0.8156, 0.3515, 0.6605], ["Sc", 0.3776, 0.8406, 0.9421], ["O", 0.5308, 0.269, 0.7301], ["Ta", 0.1668, 0.5161, 0.6564], ["Sc", 0.6102, 0.4184, 0.8788]]}, "definitions": "The barrier for holes is the channel's valence edge less the insulator's, and that for electrons is the insulator's conduction edge less the channel's. By our own rule, the glass's valence edge passes over one filled level for every 20 anions, which in oxides usually puts it 0.2 to 0.7 eV under the highest, and with nitrogen can put it further. Its conduction edge passes over up to as many empty levels that are spread over fewer than ten atoms.", "run_times": ["r²SCAN and HSE06 on the channel's crystal (8 atoms): 8 s on 16 vCPUs (Intel Xeon).", "melt, quench and vibrations of the glass with PET-MAD, 6 runs (99 atoms): 1,818 to 2,136 s each on 4 vCPUs (AMD EPYC).", "r²SCAN relaxation of the glass in the DFT code, 6 runs (99 atoms): 211 to 496 s each on 16 vCPUs (Intel Xeon).", "levels of the glass in the DFT code, once with HSE06 and twice with dielectric-dependent PBE0, 6 runs (99 atoms): 332 to 553 s each on 16 vCPUs (Intel Xeon).", "melt and quench of the insulator on the channel with PET-MAD, 10 runs (278 atoms): 973 to 2,416 s each on 16 vCPUs (AMD EPYC, Intel Xeon).", "r²SCAN relaxation of the stack in the DFT code, 10 runs (374 atoms): 226 to 627 s each on 16 vCPUs (Intel Xeon)."]}